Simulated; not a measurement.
{"formula": "SrZrO3", "space_group": "Pnma", "property": "point defect", "of": {"defect": "Zr vacancy"}, "method": {"name": "r²SCAN supercell at one k-point, searched from several starting structures in PBEsol, corrected for its size, and set against HSE06's band edges, with the energies of the states that are stable or nearly so from a larger supercell of 200 atoms", "program": "VASP 6.6.1, with our DFT code for the band edges and the permittivity, and pydefect 0.10.1 for the correction", "known_error": "This sort of defect wasn't checked systematically, but donors' levels deeper than 0.1 eV were 0.4 eV from measured ones on average, and anion vacancies' 0.6 eV; formation energies were 0.5 eV off for Schottky and Frenkel pairs, nearly all in halides, and a like calculation of neutral oxygen vacancies was 0.8 eV off; those tests had no larger supercell."}, "notes": ["Charges from +4 to −4 were calculated, in a supercell of 80 atoms whose images lie 11.6 Å apart. There, at one mean-value k-point, away from Γ, VASP relaxed 80 defect structures with PBEsol, and then, with r²SCAN, the best at each charge that the defect held. A relaxation stops, often at its first step in the second functional, once it is predicted to gain under 4 meV more in the first or 8 meV in the second, and that gain is counted. One that runs out of steps may have up to 50 meV left. The size correction (after Kumagai and Oba) uses a static permittivity of 33 to 38 by axis.", "The remaining notes are on the crystal's structure and ground state.", "The gap in r²SCAN is typically 20 to 30% too narrow, by our tests."], "caution": "Some of these results are doubtful; see the notes after them.", "structure": {"cell": {"a": 5.839, "b": 8.209, "c": 5.794}, "sites": [["Sr", "4c", 0.0303, 0.25, 0.4933], ["Zr", "4a", 0, 0, 0], ["O", "4c", 0.4814, 0.25, 0.5744], ["O", "8d", 0.2147, 0.5393, 0.7145]], "relaxed_in": "r²SCAN", "starting_structure": "a measured one from the Crystallography Open Database"}, "values": {"host_band_gap_eV": 5.31, "stable_charges": null, "transition_levels": [{"charges": "+4/+3", "above_valence_band_eV": 1.26, "below_conduction_band_eV": 4.05}, {"charges": "+3/+2", "above_valence_band_eV": null, "below_conduction_band_eV": null}, {"charges": "+2/0", "above_valence_band_eV": null, "below_conduction_band_eV": null}, {"charges": "0/-4", "above_valence_band_eV": 1.67, "below_conduction_band_eV": 3.64}], "formation_energy_with_fermi_level_at_valence_band_top_eV": {"+4": 1.01, "+3": 2.27, "+2": null, "+1": 5.15, "0": 6.51, "-1": 8.42, "-2": 10.38, "-4": 13.21}, "formation_energy_with_fermi_level_in_mid_gap_eV": 2.59, "growth_for_these_energies": {"favours_the_defect": "most", "chemical_potentials_from_elements_at_0_K_eV": {"Zr": -9.81}, "in_equilibrium_with": ["O₂ gas at 1000 K and 1 bar", "solid SrO from the Materials Project"]}, "opposite_growth": {"chemical_potentials_from_elements_at_0_K_eV": {"Zr": -0.04}, "in_equilibrium_with": ["elemental Sr", "solid Zr₃O from the Materials Project"], "adds_to_formation_energy_eV": 9.77}, "unpaired_electrons": {"+4": 2, "+3": 1, "+2": 0, "0": 0, "-4": 0}, "capture_of_a_carrier": {"charge_before": 0, "captures": "electron", "zero_phonon_line_eV": 3.41, "relaxation_energy_eV": 3.2, "mean_phonon_energy_meV": null, "huang_rhys_factor": null, "classical_barrier_to_nonradiative_capture_eV": null, "emission_peak_if_radiative_eV": null, "emission_width_at_300_K_eV": null}}, "ground_state": {"method": "r²SCAN", "program": "our DFT code", "energy_above_hull_meV_per_atom": 0, "magnetic_order": "none"}, "notes_on_the_results": {"notes": ["Aligned by the mean electrostatic potential, HSE06's valence-band top lies 0.74 eV below r²SCAN's, and its conduction-band bottom 0.29 eV above r²SCAN's, whose gap is 4.28 eV with the supercell's settings. Unless it is said below, a deep level stays put while those edges move, so its depth changes by that edge's shift.", "With r²SCAN, VASP also relaxed the states that are stable or nearly so in a larger supercell, of 200 atoms whose images lie 15.4 Å apart, and corrected them likewise. That changed their energies by +0.30 eV at +4, +0.27 eV at +3, +0.14 eV at +2, +0.12 eV at +1, +0.07 eV at 0, −0.01 eV at −1, −0.01 eV at −2, −0.17 eV at −3, −0.03 eV at −3 with the hole trapped, −0.04 eV at −3 with the hole trapped in another way and −0.11 eV at −4. The results include those changes, while the structures, the relaxation that follows a capture and any other state's energy are the first cell's. Counting from the valence-band top, the first cell alone gave (+4/+3) at 1.29 eV; (+3/0) at 1.48 eV; (0/−4) at 1.72 eV. Not all of that is settled. A still larger cell might move the formation energy by up to as much again, either way.", "The level (0/−4) takes more than one electron at once (negative U), and there the charge −1 lies 0.23 eV higher, −2 lies 0.52 eV higher and −3 lies 0.13 eV higher with its hole self-trapped (and its self-interaction taken out).", "At a charge of −4, its 6 nearest O (at first 2.10 Å away) move about 0.2 Å outwards. At a charge of 0, one O atom nearby moves 1.8 Å, and then has 2 O at 1.47 Å. At a charge of +3, with one unpaired electron and 79% of the atoms' spin on two O, one O atom nearby moves 1.7 Å, and then has 2 O at 1.42 to 1.46 Å, while one other O atom moves 1.4 Å, and 5 atoms have between them formed 3 O–O bonds of 1.36 to 1.46 Å. At a charge of +4, with two unpaired electrons and 70% of the atoms' spin on three O, one O atom nearby moves 1.7 Å, and then has 2 O at 1.38 to 1.41 Å, while one other O atom moves 1.5 Å, and 5 atoms have between them formed 3 O–O bonds of 1.32 to 1.41 Å.", "At a charge of +2 it or the atoms near it can rearrange, but the best such structure that was found misses being stable by 0.31 eV where it comes nearest: one O atom nearby moves 2.1 Å, into the empty site, and then has 2 O at 1.44 Å, while one other O atom moves 1.4 Å, and 4 atoms have between them formed 3 O–O bonds of 1.44 Å.", "At a charge of 0 the defect can capture an electron from the conduction-band bottom, which frees 3.41 eV. The atoms then rearrange, by 14.6 amu^½ Å in mass-weighted distance, and give 3.20 eV to phonons, so the emission peaks at 0.20 eV. Of that relaxation, 0.37 eV is the correction for the cell's size, mostly for the ions' polarisation beyond it. The motion and its forces are only those within the cell. An atom moves by 1.5 Å or more, so that distance is too long if a like site lies nearer. By the forces that set off that motion, the phonons' mean energy is 44 meV, and so the Huang–Rhys factor is 73. That makes the band 0.88 eV wide at half its height in the cold, and 1.06 eV at 300 K. The two states' parabolas cross 0.00 eV up, which is the classical barrier to capture without light. Any error in HSE06's gap passes into these energies. This capture is at the level (0/−1), 1.90 eV above the valence-band top and 3.41 eV below the conduction-band bottom. That isn't among the levels above, since the state at a charge of −1 misses being stable by 0.23 eV where it comes nearest. In that state, with one unpaired electron and 81% of the atoms' spin on two O, one O atom nearby moves 1.5 Å, and then has 1 O at 1.37 Å. One pair of parabolas doesn't describe so long a move, so the phonons' energy, the Huang–Rhys factor and the barrier can't be trusted. By these energies so much of what the capture frees goes to phonons that it would hardly give light, so its peak and width are only for information. In our tests in GaN, this method's emission peaks were 0.15 to 0.9 eV too low.", "At a charge of +1 at least one starting structure didn't settle, or rearranged the whole cell, and is left out. At a charge of −2 or above, the vacancy's holes can bond the anions around it in many ways. So further starting structures brought those anions together, or moved one towards the empty site. The most promising new structures, if any, were also relaxed in r²SCAN, and count where it finds them clearly lower. A still lower one isn't ruled out.", "The closed shell at a charge of +2 came out unstable beside a stable open one, from whose structure it wasn't started. So a lower form or spin of it may have been missed, and its energy and levels aren't settled.", "These numbers aren't settled, and are only for information. The charges that came out stable are +4, +3, 0 and −4. With the Fermi level at the valence-band top, the formation energy came out at 4.00 eV at a charge of +2. Counted from the valence-band top, the runs put the level (+3/0) at 1.41 eV.", "With the Fermi level at the valence-band top, the formation energy is 11.67 eV at a charge of −3. By these runs that charge is never stable.", "O₂ is taken as no richer than at 1000 K and 1 bar, and all else is at 0 K. With the Fermi level less than 2.01 eV below the conduction-band bottom its energy is below zero, so it would form until it had pushed the Fermi level back.", "The size correction reaches 1.9 eV in the first supercell, so the energy at a charge of −4 is less sure. Each charge's spin was chosen at a k-point that splits degenerate levels, and in PBEsol unless another came close there, so a higher one may be the true one. Only the nearest neighbours are listed, so longer bonds may be left out. HSE06 often makes so wide a gap too narrow, by a few tenths of an eV or, in the widest, by over 2 eV, so levels may lie further from one edge or both than is given, and one just inside the true gap may be missed. The edges' error also passes into the formation energies of charged states, and of those with a shallow or localised carrier."]}, "run_times": {"this_property": ["Our DFT code, r²SCAN single point (20 atoms, 36 k-points): 6 s on 4 vCPUs (Intel Xeon 6975P-C).", "Our DFT code, HSE06 single point with band energies (20 atoms, 24 k-points, bands at 7 k-points): 3.4 min on 16 vCPUs (Intel Xeon).", "Our DFT code, r²SCAN single point with band energies (20 atoms, 64 k-points, bands at 4 k-points): 8 s on 4 vCPUs (AMD EPYC 9R45).", "Our DFT code, r²SCAN DFPT Γ-point phonons, permittivity and Born charges with their ground state (20 atoms, 36 k-points, further k-points of its own for the field's response): 36 s on 16 vCPUs (Intel Xeon).", "pydefect, finite-size charge corrections, 91 runs: 1 to 4 s each on 4 vCPUs, summing to 3.6 min.", "Its runs, timed or not, include those on the perfect crystal, and any on an element, but not those behind its hull of competing phases."]}}